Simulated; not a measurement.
{"formula": "Y3Pd", "space_group": "Pnma", "property": "relaxed structure and formation energy", "method": {"name": "r²SCAN", "program": "dft", "known_error": "On alloys and other crystals with few anions or none in our tests, it missed measured formation enthalpies by 0.05 eV per atom and volumes by 1.5% on average. Its competing phases and elements may have used one too. Put on one zero, their energies agreed within 0.13 meV per atom in nine of ten, but about one magnetic run in fifty ended in another state."}, "notes": ["A learned potential took the relaxation's first steps, and DFT finished it. No distortion of lower symmetry was looked for, except any that an order of spins or orbitals brings, so the crystal may be unstable against one.", "The hull is built from a list of measured and predicted phases of these elements, in the same method. Most of those were relaxed by a learned potential and then loosely by DFT, which in a few left the potential's cell as it was.", "In our tests the cohesive energies of 22 transition metals missed by 0.4 eV per atom on average, and a compound carries its elements' errors in proportion.", "The states at the Fermi level are averaged over about 0.1 eV.", "A label such as Y1 counts that element's sites, in the structure's order.", "Our list of phases has no other structure of this formula, so none was compared."], "caution": "Some of these results are doubtful; see the notes after them.", "values": {"formation_energy_eV_per_atom": -0.481, "energy_above_hull_meV_per_atom": 0, "cohesive_energy_eV_per_atom": 4.6, "band_gap_eV": 0.0, "states_at_fermi_level_per_eV_per_atom": 0.92, "unenhanced_sommerfeld_coefficient_mJ_per_K2_per_mol_of_atoms": 2.18, "density_g_per_cm3": 5.48, "volume_Å3_per_atom": 28.26, "magnetic_order": "ferromagnetic", "kind_of_order_is_decided_in_this_method": true, "net_moment_μB_per_formula_unit": 0.72, "dimensions_of_bonding": 3, "is_polar": false, "nearest_neighbours_Å": {"Y–Pd": 2.81}, "neighbours": {"Y1": "2 Pd at 2.81 and 2.90 Å (138° apart) and 10 Y at 3.63 to 3.82 Å", "Y2": "3 Pd (1 at 2.87, 1 at 2.92 and 1 at 3.48 Å, the nearest two 96° apart) and 10 Y at 3.59 to 3.74 Å", "Pd": "8 Y (6 at 2.81 to 2.92 and 2 at 3.48 Å)"}, "lowest_mixture_of_other_formulas": [{"formula": "Y7Pd3", "space_group": "P6_3mc", "share_of_atoms": 0.833, "formation_energy_eV_per_atom": -0.563, "structure_is_by_analogy": true}, {"formula": "Y", "share_of_atoms": 0.167}], "energy_above_that_mixture_meV_per_atom": -12}, "measured": ["Measured: band gap 0 eV (metallic, no gap)."], "structure": {"cell": {"a": 7.077, "b": 9.902, "c": 6.452}, "sites": [["Y", "4c", 0.0308, 0.25, 0.1393], ["Y", "8d", 0.1752, 0.0633, 0.6766], ["Pd", "4c", 0.3849, 0.25, 0.941]], "relaxed_in": "r²SCAN", "before_relaxation": {"source": "a calculated one from the Materials Project", "space_group": "Pnma", "cell": {"a": 7.081, "b": 9.876, "c": 6.465}, "sites": [["Y", "4c", 0.0303, 0.25, 0.1385], ["Y", "8d", 0.1755, 0.063, 0.6773], ["Pd", "4c", 0.3855, 0.25, 0.9431]]}}, "notes_on_the_results": {"notes": ["The formation energy is relative to hcp Y (ferromagnetic in r²SCAN, unlike the real metal; the moments lower it by about 40 meV per atom) and fcc Pd (ferromagnetic in r²SCAN, unlike the real metal; the moments lower it by about 10 meV per atom).", "The relaxed crystal is itself among the listed phases, one from the Materials Project, and the Materials Project or the COD lists a sample in its space group.", "DFT often gives a metal weak moments that the real one lacks, so this one's may not be real."]}, "run_times": {"relaxation_and_ground_state": ["r²SCAN single point, 2 runs (16 atoms): 12 s (96 k-points, light settings) and 41 s (24 k-points, spin-polarised) on 4 vCPUs.", "r²SCAN single point, 10 runs (16 atoms): from 11 s (192 k-points) to 51 s (96 k-points, spin-polarised, light settings) on 16 vCPUs (AMD EPYC), summing to 4.8 min.", "r²SCAN relaxation, 2 runs (16 atoms, 90 k-points): 15 s (5 steps) and 63 s (spin-polarised, 7 steps) on 16 vCPUs (AMD EPYC).", "r²SCAN single point with band energies (16 atoms, 192 k-points, bands at 116 k-points, spin-polarised): 77 s on 16 vCPUs (AMD EPYC).", "Together these used 2.0 vCPU-hours."]}}